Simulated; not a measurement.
{"formula": "CaRh2SiP", "space_group": "I4mm", "property": "optical response and colour of a metal", "method": {"name": "r²SCAN", "program": "dft", "known_error": "In our tests on 21 metals, its reflectance near 633 nm missed the measured one by 4 percentage points in the median, but by 19 to 28 in copper, TiN and AuAl₂, and in an earlier test by 38 in VN."}, "notes": ["The spectrum is that of independent particles, without local fields or spin–orbit coupling. The free electrons' damping isn't calculated, but taken as 0.1 eV. The transitions between bands are smeared by 0.1 eV, and their lifetimes, which would smooth peaks and dips, are left out.", "A reflectance is a flat surface's at normal incidence, and the colour is that of its mirror reflection in daylight. They and ε are means over polarisations. The film is free-standing and has that mean ε, and the sunlight is AM1.5G. The sphere is far smaller than the wavelength, and a value for a range is a mean over photon energy. The dip is the lowest clear local minimum from 390 to 750 nm, and its place is only rough.", "The lowest plasmon is taken as the first energy at which ε₁ rises through zero with an ε₂ under 2, or under 5 if that zero is sharp. The strongest peak of energy loss can lie far higher. Over 8 eV ε₁ often grazes zero, so the plasmon can be many eV wide, and another zero could have counted. Its energy hasn't been tested against measurement."], "values": {"unscreened_plasma_energy_of_free_electrons_eV": 3.73, "least_unscreened_plasma_energy_over_polarisations_eV": 3.59, "polarisation_of_plasmon_and_onset": "along c", "lowest_plasmon_eV": 16.22, "interband_onset_eV": null, "reflectance_percent": {"450 nm": 36, "550 nm": 51, "633 nm": 53, "650 nm": 54}, "permittivity_at_633_nm": {"ε1": -0.91, "ε2": 18}, "dip_in_reflectance": {"wavelength_nm": 460, "reflectance_percent": 36}, "interband_ε2": {"0.5 eV": 43, "0.75 eV": 39, "1 eV": 28, "1.25 eV": 16, "1.5 eV": 17, "2 eV": 17, "3 eV": 11, "5 eV": 5.8}, "plasmonic_quality_−ε1/ε2_at_633_nm": 0.05, "colour_CIELAB": {"L*": 76, "a*": -1, "b*": 13, "C*": 13}, "sunlight_absorbed_by_an_opaque_piece_percent": 47, "daylight_through_a_10_nm_film_percent": 31, "width_of_hyperbolic_range_eV": 0.0, "absorption_of_a_small_sphere_in_water_um2_per_um3": {"400 to 700 nm": 19, "700 to 1350 nm": 5.9}, "mean_interband_ε2_from_800_to_2500_nm": 27}, "structure": {"cell": {"a": 4.029, "c": 9.894}, "sites": [["Ca", "2a", 0, 0, 0], ["Rh", "4b", 0, 0.5, 0.2465], ["Si", "2a", 0, 0, 0.375], ["P", "2a", 0, 0, 0.6186]], "relaxed_in": "r²SCAN", "starting_structure": "a calculated one from the Open Quantum Materials Database"}, "ground_state": {"method": "r²SCAN", "program": "dft", "energy_above_hull_meV_per_atom": 0, "magnetic_order": "none"}, "notes_on_the_results": {"notes": ["The free electrons' plasma energy is 3.73 eV (3.6 across c and 4.0 along c). The plasmon is given for light polarised along c, where the crystal conducts best. That polarisation's ε₁ first rises through zero at 2.64 eV, but with an ε₂ of 5.3 that is too damped to count as a plasmon. The lowest zero that is sharp, or has little loss, is the plasmon at 16.22 eV.", "Up to 8 eV, the mean ε₂ of the transitions between bands has a local peak of 21 at 1.8 eV. For light polarised along c, the ε₂ of the transitions between bands is already over 1 at 0.3 eV, the lowest energy that is looked at, so no onset is given. A clear window, in which it stays under 1 just above the plasmon, is looked for only where the plasmon lies under 5 eV.", "At 633 nm, by axis, ε is 0.53 + 21i across c and −3.8 + 12i along c.", "Between 0.5 and 5 eV, a small sphere of it in water absorbs with its most prominent peak at 2.58 eV, where its cross-section for each volume is 26 μm² per μm³ and ε is −0.95 + 6.1i for the polarisation that absorbs most. By 5 eV that cross-section has risen further, to 64. The sphere's plasmon needs ε₁ near −3.5 and a small ε₂.", "From 3.67 eV to 5.02 eV, ε₁ is negative for one polarisation and positive for another, and that is the widest of several such stretches. But to count as hyperbolic it has to be larger in size than ε₂ in both, and no such range is 0.05 eV wide. Within that stretch it comes nearest at 4.32 eV, where ε is −2.3 + 7.6i across c and 2.4 + 7.9i along c."]}, "run_times": {"this_property": ["r²SCAN single point with independent-particle optics (5 atoms, 864 k-points, 67 bands, k·p interpolation between the k-points): 54 s on 4 vCPUs (AMD EPYC)."]}}